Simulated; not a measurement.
{"formula": "Ru0.75Mn0.25Si", "space_group": "P2_13", "property": "random alloy", "of": {"alloy": "Ru1-xMnxSi", "x": 0.25}, "method": {"name": "r²SCAN on a special quasirandom cell of 64 atoms, at 0 K and without the entropy of mixing", "program": "The DFT code, and icet 4.0 for the arrangement", "known_error": "We have no test on such alloys, and in our tests on six alloys of two metals, the mixing energy missed the measured or fitted one by 17 meV per atom on average, and by 48 in Cu–Au."}, "notes": ["The cell's spins were started in the ferromagnetic order that was found for MnSi. No other start was tried, so a lower state may exist, and a real alloy's spins may be disordered. The mixing energy is taken from each end member's own lowest state, which for RuSi has no moments.", "In our tests on metals, r²SCAN made strong magnets' moments 14% too large on average, and gave moments to many that have no magnetic order, which can also shift a mixing energy.", "Spin–orbit coupling is left out, though it is strong on Ru, and can change or remove the moments, and with them the order and any gap.", "The formation energy is relative to hcp Ru, antiferromagnetic δ-Mn (lower in r²SCAN than its usual form) and diamond Si.", "Our list of phases has no other structure of this formula, so none was compared."], "structure": {"cell": {"a": 4.684}, "sites": [[{"Ru": 0.75, "Mn": 0.25}, "4a", 0.1146, 0.1146, 0.1146], ["Si", "4a", 0.4092, 0.4092, 0.4092]], "relaxed_in": "r²SCAN", "starting_structure": "one between the relaxed RuSi and MnSi, both begun in the structure of RuSi, which is a calculated one from the Materials Project"}, "values": {"mixing_energy_meV_per_atom": 0.8, "interaction_parameter_eV_per_shared_site": 0.009, "formation_energy_eV_per_atom": -0.577, "net_spin_moment_μB_per_atom": 0.34, "mean_sizes_of_spin_moments_in_atomic_spheres_μB": {"Ru": 0.11, "Mn": 2.59}, "density_g_per_cm3": 7.6, "volume_Å3_per_atom": 12.84, "volume_above_vegards_law_percent": 1.1}, "ground_state": {"method": "r²SCAN", "program": "dft", "energy_above_hull_meV_per_atom": 17}, "notes_on_the_results": {"notes": ["The cell has no gap in r²SCAN, so HSE06 wasn't run.", "Among measured and predicted phases the hull is of RuSi (P2_13), Ru2Si3 (Pbcn) and Mn5Si3 (P6_3/mcm), and lies 16 meV per atom below the end members in this structure, from which the mixing energy is taken.", "The mixing energy takes the end members on the cell's own k-points, and would be 0.8 meV per atom with them on their usual meshes. In our tests on small cells of metals, the k-points left errors of up to 4 meV per atom in the mixing energy.", "Of its spins, 1 of the 8 on Mn ended against the net moment, and 1 of the 8 on Mn had turned over.", "The structure is the supercell's average, in RuSi's symmetry, and the atoms lie up to 0.16 Å from its sites. A learned potential took the relaxation's first steps, and DFT finished it."]}, "run_times": {"this_property": ["r²SCAN single point, 9 runs (8 atoms): from 2 s (108 k-points, light settings) to 55 s (1,024 k-points, spin-polarised) on 4 vCPUs, summing to 2.3 min.", "r²SCAN single point, 14 runs: from 12 s (8 atoms, 432 k-points, spin-polarised, light settings) to 2.4 min (16 atoms, 216 k-points, spin-polarised, light settings) on 16 vCPUs, summing to 14 min.", "r²SCAN single point (64 atoms, 150 k-points, spin-polarised): 19 min on 32 vCPUs (AMD EPYC).", "r²SCAN relaxation (8 atoms, 250 k-points, 4 steps): 12 s on 4 vCPUs (AMD EPYC).", "r²SCAN relaxation, 4 runs (spin-polarised): from 28 s (8 atoms, 432 k-points, 5 steps) to 1.7 h (64 atoms, 4×4×4 k-mesh, 4 steps) on 16 vCPUs, summing to 1.8 h.", "r²SCAN single point with band energies, 2 runs (8 atoms, 250 k-points): 7 s (bands at 42 k-points) and 9 s (bands at 71 k-points) on 4 vCPUs (AMD EPYC).", "r²SCAN single point with band energies (8 atoms, 1,024 k-points, bands at 121 k-points, spin-polarised): 21 s on 16 vCPUs (Intel Xeon).", "The learned potential PET-OMat, first guess at the structure, which DFT may not use (8 atoms): 11 s on 4 vCPUs (AMD EPYC).", "The learned potential PET-OMat, relaxations of the shaken end members, with the choice of their supercell (64 atoms): 19 s on 4 vCPUs (AMD EPYC).", "icet and the learned potential PET-OMat, search for a special quasirandom structure, and its relaxation to start DFT from (64 atoms): 29 s on 4 vCPUs (AMD EPYC).", "r²SCAN relaxation, with its SCF unconverged (64 atoms, 4×4×4 k-mesh, spin-polarised): 55 min on 16 vCPUs (AMD EPYC).", "r²SCAN relaxation, out of memory (64 atoms, 4×4×4 k-mesh, spin-polarised): 6 s on 32 vCPUs (Intel Xeon).", "r²SCAN relaxation, unconverged (64 atoms, 4×4×4 k-mesh, spin-polarised, 6 steps): 6.2 h on 16 vCPUs (AMD EPYC).", "Together these used 158 vCPU-hours.", "Its runs, timed or not, include those on its pure end members."]}}